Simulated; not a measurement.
{"reaction": "[In(H₂O)₆]³⁺ + C₈H₄O₄²⁻ ⇌ [In(C₈H₅O₄)(OH)(H₂O)₄]⁺ + H₂O", "what": "Binding of C₈H₄O₄²⁻, to give In(III) with 1 × phthalate, at a net charge of +1", "ligand": {"name": "phthalate", "as_a_neutral_molecule": "C₈H₆O₄", "SMILES_without_its_movable_protons,_and_with_its_donors_numbered": "[O-:1]C(=[O:2])c1ccccc1C([O-:3])=[O:4]"}, "about": "An equilibrium in water at 25 °C and infinite dilution, of the sort that decides what wet etches, cleans and polishes dissolve and keep in solution. A complex here has one central atom, and is given in its lowest form found, with whatever number of bound waters that has. Ions and ligands are crossed to fill series, so many of these species would really precipitate, polymerise or react further, or form too slowly to be seen, and none of that is considered.", "series": ["Binding of C₈H₄O₄²⁻, to give M(III) with 1 × phthalate, at a net charge of +1", "Binding of L, with a charge of −2, to give In(III) with 1 × L, at a net charge of +1", "Binding of C₈H₄O₄²⁻, to give In(III) with n × phthalate, at a net charge of +3 − 2n"], "method": {"solvent": "There are two models of the water, both inside a continuum. The fuller one gives each solute 12 explicit outer waters, beyond any that are bound to its centre. The other has no outer waters. The continuum has no hydrogen bonds, and hydrates small or highly charged ions too weakly, so without outer waters a reaction that neutralises charge is often too favourable by many powers of ten.", "structures": "The learned potential OrbMol-v2, with a cheap continuum and corrections from DFT, searched the number of bound waters, the donors, the protons' places, the shape and the conformation. The lowest forms were then relaxed in B3LYP-D4 by PySCF, in C-PCM water with SMD's radii, with def2-SVP on H to F, def2-TZVP on heavier atoms (less the main groups' f functions), and diffuse functions on N, chalcogens and halogens. They were ranked by their free energy in ωB97M-V, the main method, less 8 kJ/mol for each bound water, which is our estimate of its gain from outer waters. The lowest was given outer waters, as were any close second and any likely form with one or two more bound waters, which may last only among outer ones. The lowest of those was then taken, by that method and the potential's vibrations, or by DFT's own where those were in doubt. It's used in every method. The model with no outer waters uses the form from which that cluster was begun, which needn't be its own lowest. Except under its clusters, a species is described below as it is with no outer waters.", "outer_waters": "The learned potential searched about 250 arrangements of the outer waters on that form, and B3LYP-D4 relaxed the whole of the likeliest cluster in which the solute keeps its protons and ligands. Its vibrations are from one-sided differences of DFT's forces, less the potential's estimate of their anharmonic error. A solute X has the chemical potential of X(H₂O)₁₂, less that of (H₂O)₁₂ at a twelfth of the liquid's concentration. One minimum so stands for the liquid's many arrangements. Bound waters may come off as it relaxes, which leaves more than 12 outer ones, and those further ones are subtracted at water's own chemical potential. The solute's conformation isn't searched again among the waters, so it may keep an inner hydrogen bond that they would really open. A free ligand, or an ion with only water's ligands, usually has the mean of two or three independent searches. Any CCSD(T) value with outer waters is ωB97M-V's, plus what CCSD(T) changes in the reaction without them, in which each proton is for this counted as H₃O⁺ less H₂O. There is none if a species has another form among the waters.", "free_energies": "All methods share the terms for nuclear motion: a rigid rotor with B3LYP-D4's unscaled harmonic vibrations, from differences of its forces, with Grimme's free-rotor entropy for modes under about 100 cm⁻¹. Small imaginary wavenumbers, which waters' nearly free turns often give, count as real. The terms include the spin's multiplicity and the symmetry number, which for a complex and its clusters is that of its donors on the nearest ideal polyhedron, halved if it's chiral and its ligand isn't. A linear complex has the whole molecule's, if that is larger. Other forms, conformers and orbital degeneracy aren't counted. Solutes are at 1 mol/L, and water is the pure liquid.", "energies": "Final energies are single points by PySCF, in the def2-TZVPD basis with density fitting, in SMD's continuum of water at 25 °C, with SMD18's radii for Br and I and at least 2 Å for each metal. Elements past Kr have def2's scalar-relativistic core potentials, and there is no other relativity, no spin–orbit coupling and no counterpoise correction. The second continuum is C-PCM, with 1.2 times the van der Waals radii (1.32 Å for H, and at least 2.4 Å for metals) and no surface tensions. The values in a vacuum are on the same structures. There most ions with two or more negative charges don't bind their last electrons, which only the basis holds in.", "water": "With outer waters, a water molecule's chemical potential is the step from (H₂O)₁₂ to (H₂O)₁₃, by the means of about 16 searches of each. Without them, it's that of one molecule in the continuum, at 55.34 mol/L.", "properties": "Charges, spins and Wiberg's bond orders are of ωB97M-V's orbitals in SMD, in intrinsic atomic orbitals that are built on the free atoms' Hartree–Fock orbitals. The frontier levels are that calculation's too, where the lowest empty one is often a diffuse state, and the dipole is about the centre of mass.", "tests": "Of 464 species that were searched again with twice the starts, 13 came out over 14 kJ/mol lower with outer waters, which is 2.5 powers of ten in a constant, and 13 as much higher. The largest fall was 25 kJ/mol. Of 925 searches of outer waters on ions that had several, 1 ended over 25 kJ/mol above their middle one, or the lower of two. Such a stray is left out, but wouldn't be noticed in a complex with a ligand, which nearly always has only one. In 189 reactions with no outer waters, ωB97M-V/def2-QZVPPD was 2.9 kJ/mol from the main method on average (4.2% of their free energies' mean size). In 189 reactions with no outer waters, ωB97M-V by Psi4 was 0.9 kJ/mol from the main method on average (1.3% of their free energies' mean size).", "runs": "The runs below include those on rival forms, whose warnings needn't apply to the forms that are used."}, "results": [{"model": "with 12 outer waters", "equation": "[In(H₂O)₆]³⁺ + C₈H₄O₄²⁻ ⇌ [In(C₈H₅O₄)(OH)(H₂O)₄]⁺ + H₂O", "known_error": "Against 553 binding constants that were measured, or follow from measured constants, ωB97M-V's values with 12 outer waters were 2.5 powers of ten off on average (50% of their mean size), with a mean error of +1.8. The other methods' average misses were: PBE0-D3(BJ) 3.3, r²SCAN-D4 2.9, CCSD(T) 2.5 (on 131). Between like-charged cases that differ only in the ion or the ligand, the 2741 changes were off by 67% of their measured mean size, and 92% of the 1754 of a power of ten or more had the right sign. Within one oxidation state, the 2708 changes were off by 67% of their measured mean size, and 92% of the 1736 of a power of ten or more had the right sign. The check of ωB97M-V, whose marks were 2 powers of ten, 50% and 85%, was missed. For the 172 with a ligand that we class, like this one, as binding by two donors, the mean error was +2.3, with a standard deviation of 1.8. For the 22 with this case's charges, the mean error was +1.6, with a standard deviation of 1.7. For the 17 with this ion, the mean error was +0.4, with a standard deviation of 2.4. For the 5 with this ligand, the mean error was +2.2, with a standard deviation of 1.7.", "scatter": "Independent searches of one solute's outer waters scatter by about 6 kJ/mol, which here is a standard deviation of about 1.4 in the value.", "log₁₀ K of binding": {"ωB97M-V": 6.3, "PBE0-D3(BJ)": 7.4, "r²SCAN-D4": 7.1}, "agreement": "The 3 methods agree in sign, and span 1.1, or 17% of ωB97M-V's value. They share the structures and the model of the water, whose errors aren't in that spread."}, {"model": "with no outer waters", "equation": "[In(H₂O)₆]³⁺ + C₈H₄O₄²⁻ ⇌ [In(C₈H₅O₄)(OH)(H₂O)₄]⁺ + H₂O", "known_error": "Against 553 binding constants that were measured, or follow from measured constants, ωB97M-V's values with no outer waters were 9.3 powers of ten off on average (185% of their mean size), with a mean error of +9.3. The other methods' average misses were: PBE0-D3(BJ) 10.0, r²SCAN-D4 10.1, LC-ωPBE-D3(BJ) 10.4, CCSD(T) 9.1 (on 188). Between like-charged cases that differ only in the ion or the ligand, the 2741 changes were off by 121% of their measured mean size, and 93% of the 1754 of a power of ten or more had the right sign. Within one oxidation state, the 2708 changes were off by 120% of their measured mean size, and 93% of the 1736 of a power of ten or more had the right sign. The check of ωB97M-V, whose marks were 2 powers of ten, 50% and 85%, was missed. For the 172 with a ligand that we class, like this one, as binding by two donors, the mean error was +9.8, with a standard deviation of 4.6. For the 22 with this case's charges, the mean error was +14.4, with a standard deviation of 6.3. For the 17 with this ion, the mean error was +11.2, with a standard deviation of 5.1. For the 5 with this ligand, the mean error was +10.5, with a standard deviation of 3.6.", "log₁₀ K of binding": {"ωB97M-V": 16.5, "PBE0-D3(BJ)": 17.0, "r²SCAN-D4": 17.8, "LC-ωPBE-D3(BJ)": 15.5}, "agreement": "The 4 methods agree in sign, and span 2.3, or 14% of ωB97M-V's value. They share the structures and the model of the water, whose errors aren't in that spread.", "in_another_continuum": {"ωB97M-V in C-PCM": 32.8}}], "free_energy's_parts_kJ_per_mol": {"ωB97M-V energy in a vacuum": -2587.3, "ωB97M-V SMD solvation": 2458.2, "B3LYP-D4 nuclear motion, with spin and symmetry": 34.9, "total with no outer waters": -94.2, "ωB97M-V change to the model with outer waters": 58.2, "total with 12 outer waters": -36.1}, "species": [{"species": "[In(H₂O)₆]³⁺", "spin": "singlet", "coordination_number": 6, "shape": "octahedral", "bonds_to_the_centre": [{"donor": "H₂O", "B3LYP-D4_lengths_Å": [2.191, 2.192, 2.193, 2.193, 2.197, 2.199], "ωB97M-V_bond_orders": [0.33, 0.33, 0.33, 0.33, 0.33, 0.33]}], "ωB97M-V_charges_e": {"In": 1.79, "H₂O, on average": 0.2}, "most_positive_proton": {"on": "O", "ωB97M-V_charge_e": 0.451, "B3LYP-D4_bond_length_Å": 0.974}, "ωB97M-V_levels_eV": {"highest filled": -13.05, "lowest empty": -0.287}, "ωB97M-V_dipole_D": 6.04, "ωB97M-V_SMD_solvation_energy_kJ_per_mol": -1974.4, "B3LYP-D4_zero_point_energy_kJ_per_mol": 389.9, "symmetry_number": 24, "searched": {"relaxations by the learned potential": 264, "constitutions ranked by DFT": 9, "forms that DFT began to relax": 6}, "other_forms": [{"form": "[In(H₂O)₇]³⁺", "spin": "singlet", "shape": "capped trigonal prismatic", "donors": {"H₂O": 7}, "free_energy_above_it_with_no_outer_waters_kJ_per_mol": {"ωB97M-V": 15.3, "PBE0-D3(BJ)": 21.7, "r²SCAN-D4": 11.4, "LC-ωPBE-D3(BJ)": 23.9}}, {"form": "[In(H₂O)₈]³⁺", "spin": "singlet", "shape": "square antiprismatic", "donors": {"H₂O": 8}, "free_energy_above_it_with_no_outer_waters_kJ_per_mol": {"ωB97M-V": 23.5, "PBE0-D3(BJ)": 35.5, "r²SCAN-D4": 18.6, "LC-ωPBE-D3(BJ)": 40.1}}], "forms_compared_with_outer_waters": {"about": "Each is from its own search, and as DFT left it. Their free energies are by ωB97M-V and the learned potential's vibrations, and are unsure by about 10 kJ/mol. ", "forms": [{"form": "[In(H₂O)₆]³⁺", "spin": "singlet", "shape": "octahedral", "donors": {"H₂O": 6}, "free_energy_kJ_per_mol": 0}, {"form": "[In(H₂O)₈]³⁺", "spin": "singlet", "shape": "dodecahedral", "donors": {"H₂O": 8}}]}, "its_clusters_with_outer_waters": [{"hydrogen_bonds_given_to_the_outer_waters": 12, "hydrogen_bonds_taken_from_them": 3, "ωB97M-V_charge_on_them_e": 0.91, "B3LYP-D4_bonds_to_the_centre_Å": {"H₂O": [2.196, 2.199, 2.2, 2.203, 2.204, 2.215]}, "ωB97M-V_chemical_potential_less_that_with_no_outer_waters_kJ_per_mol": -68.6}, {"hydrogen_bonds_given_to_the_outer_waters": 12, "hydrogen_bonds_taken_from_them": 2, "ωB97M-V_charge_on_them_e": 0.98, "B3LYP-D4_bonds_to_the_centre_Å": {"H₂O": [2.168, 2.185, 2.198, 2.198, 2.219, 2.233]}, "ωB97M-V_chemical_potential_less_that_with_no_outer_waters_kJ_per_mol": -74.7}]}, {"species": "C₈H₄O₄²⁻", "spin": "singlet", "ωB97M-V_most_negative_donor's_charge_e": -0.77, "ωB97M-V_levels_eV": {"highest filled": -8.774, "lowest empty": 1.105}, "ωB97M-V_dipole_D": 17.43, "ωB97M-V_SMD_solvation_energy_kJ_per_mol": -867.9, "B3LYP-D4_zero_point_energy_kJ_per_mol": 273.7, "symmetry_number": 2, "searched": {"relaxations by the learned potential": 176, "constitutions ranked by DFT": 1, "forms that DFT began to relax": 1}, "its_clusters_with_outer_waters": [{"hydrogen_bonds_given_to_the_outer_waters": 0, "hydrogen_bonds_taken_from_them": 8, "ωB97M-V_charge_on_them_e": -0.6, "ωB97M-V_chemical_potential_less_that_with_no_outer_waters_kJ_per_mol": -38.0}, {"hydrogen_bonds_given_to_the_outer_waters": 0, "hydrogen_bonds_taken_from_them": 8, "ωB97M-V_charge_on_them_e": -0.59, "ωB97M-V_chemical_potential_less_that_with_no_outer_waters_kJ_per_mol": -31.3}, {"hydrogen_bonds_given_to_the_outer_waters": 0, "hydrogen_bonds_taken_from_them": 9, "ωB97M-V_charge_on_them_e": -0.59, "ωB97M-V_chemical_potential_less_that_with_no_outer_waters_kJ_per_mol": -35.0}]}, {"species": "[In(C₈H₅O₄)(OH)(H₂O)₄]⁺", "spin": "singlet", "coordination_number": 6, "shape": "octahedral", "opposite_each_other": ["H₂O and H₂O", "H₂O and H₂O", "OH and carboxyl O of C₈H₅O₄"], "bonds_to_the_centre": [{"donor": "carboxyl O of C₈H₅O₄", "B3LYP-D4_lengths_Å": [2.163], "ωB97M-V_bond_orders": [0.37]}, {"donor": "OH", "B3LYP-D4_lengths_Å": [2.05], "ωB97M-V_bond_orders": [0.61]}, {"donor": "H₂O", "B3LYP-D4_lengths_Å": [2.237, 2.26, 2.265, 2.283], "ωB97M-V_bond_orders": [0.3, 0.27, 0.28, 0.27]}], "ωB97M-V_charges_e": {"In": 1.62, "C₈H₅O₄": -0.53, "H₂O, on average": 0.13, "OH": -0.61}, "the_ligands'_movable_protons_are_on": {"carboxyl O": 1}, "most_positive_proton": {"on": "O", "ωB97M-V_charge_e": 0.441, "B3LYP-D4_bond_length_Å": 0.973}, "ωB97M-V_levels_eV": {"highest filled": -9.77, "lowest empty": 0.131}, "ωB97M-V_dipole_D": 10.76, "ωB97M-V_SMD_solvation_energy_kJ_per_mol": -353.4, "B3LYP-D4_zero_point_energy_kJ_per_mol": 610.4, "symmetry_number": 4, "searched": {"relaxations by the learned potential": 220, "constitutions ranked by DFT": 32, "forms that DFT began to relax": 9}, "other_forms": [{"form": "[In(C₈H₄O₄)(H₂O)₅]⁺", "spin": "singlet", "shape": "pentagonal bipyramidal", "donors": {"carboxyl O of C₈H₄O₄": 2, "H₂O": 5}, "free_energy_above_it_with_no_outer_waters_kJ_per_mol": {"ωB97M-V": 4.1, "PBE0-D3(BJ)": 11.4, "r²SCAN-D4": 5.5, "LC-ωPBE-D3(BJ)": 8.5}}, {"form": "[In(C₈H₅O₄)(OH)(H₂O)₃]⁺", "spin": "singlet", "shape": "octahedral", "donors": {"carboxyl O of C₈H₅O₄": 2, "H₂O": 3, "OH": 1}, "the_ligands'_movable_protons_are_on": {"carboxyl O": 1}, "free_energy_above_it_with_no_outer_waters_kJ_per_mol": {"ωB97M-V": -2.6, "PBE0-D3(BJ)": -1.1, "r²SCAN-D4": 1.0, "LC-ωPBE-D3(BJ)": -4.2}}], "B3LYP-D4_harmonic_wavenumbers_cm⁻¹": "24 45 54 72 81 87 103 107 109 112 122 127 131 137 153 160 182 201 221 242 279 283 318 318 342 349 357 371 383 420 442 454 464 524 566 579 589 603 610 635 653 656 689 727 768 774 788 795 802 837 851 873 922 987 1004 1041 1061 1097 1149 1161 1183 1222 1280 1363 1388 1399 1472 1516 1567 1571 1579 1597 1614 1634 1653 1712 3060 3192 3201 3209 3218 3516 3554 3676 3730 3777 3778 3786 3798 3806", "B3LYP-D4_atoms_Å": "In 0.000 0.000 0.000; O 0.110 0.548 2.090; C 1.081 1.175 2.658; O 2.283 1.040 2.349; C 0.695 2.128 3.748; C 1.665 2.545 4.670; C 1.335 3.419 5.707; C 0.025 3.889 5.832; C -0.953 3.483 4.921; C -0.623 2.612 3.875; C -1.710 2.277 2.902; O -2.674 1.549 3.446; O -1.769 2.692 1.750; H 2.682 2.163 4.574; H 2.101 3.729 6.421; H -0.241 4.573 6.641; H -1.976 3.854 5.013; O -2.222 0.353 0.261; O -0.267 -2.111 0.762; O -0.052 -0.503 -1.987; O 0.189 2.266 -0.208; O 2.215 -0.291 0.105; H -0.707 -2.179 1.626; H -2.357 1.253 0.632; H -0.918 -0.281 -2.360; H -0.422 2.674 0.446; H 2.707 0.129 -0.619; H -0.765 -2.692 0.162; H 2.458 0.195 0.951; H -0.076 2.607 -1.078; H -3.400 1.408 2.806; H -2.715 0.326 -0.576", "forms_compared_with_outer_waters": {"about": "Each is from its own search, and as DFT left it. Their free energies are by ωB97M-V and the learned potential's vibrations, and are unsure by about 10 kJ/mol. ", "forms": [{"form": "[In(C₈H₅O₄)(OH)(H₂O)₄]⁺", "spin": "singlet", "shape": "octahedral", "donors": {"carboxyl O of C₈H₅O₄": 1, "H₂O": 4, "OH": 1}, "the_ligands'_movable_protons_are_on": {"carboxyl O": 1}, "free_energy_kJ_per_mol": 0}, {"form": "[In(C₈H₅O₄)(OH)(H₂O)₅]⁺", "spin": "singlet", "shape": "capped trigonal prismatic", "donors": {"carboxyl O of C₈H₅O₄": 1, "H₂O": 5, "OH": 1}, "the_ligands'_movable_protons_are_on": {"carboxyl O": 1}, "free_energy_kJ_per_mol": 35}, {"form": "[In(C₈H₄O₄)(H₂O)₅]⁺", "spin": "singlet", "shape": "capped trigonal prismatic", "donors": {"carboxyl O of C₈H₄O₄": 2, "H₂O": 5}, "free_energy_kJ_per_mol": 37}]}, "its_clusters_with_outer_waters": [{"hydrogen_bonds_given_to_the_outer_waters": 7, "hydrogen_bonds_taken_from_them": 5, "ωB97M-V_charge_on_them_e": 0.41, "B3LYP-D4_bonds_to_the_centre_Å": {"carboxyl O of C₈H₅O₄": [2.169], "OH": [2.103], "H₂O": [2.194, 2.224, 2.234, 2.242]}, "ωB97M-V_chemical_potential_less_that_with_no_outer_waters_kJ_per_mol": -57.3}], "the_first_cluster's_B3LYP-D4_atoms_Å": "In 0.000 0.000 0.000; O 0.152 0.977 1.930; C 1.136 1.664 2.382; O 2.312 1.570 1.972; C 0.788 2.628 3.476; C 1.804 3.366 4.099; C 1.510 4.265 5.124; C 0.186 4.431 5.542; C -0.836 3.699 4.935; C -0.545 2.802 3.899; C -1.723 2.096 3.287; O -2.191 1.112 4.000; O -2.270 2.509 2.255; H 2.834 3.222 3.771; H 2.313 4.833 5.599; H -0.054 5.131 6.346; H -1.870 3.827 5.263; O -2.161 0.552 0.134; O -0.190 -1.848 1.168; O -0.300 -0.885 -1.884; O 0.429 2.032 -0.844; O 2.208 -0.268 0.027; H -0.462 -1.705 2.123; H -2.367 1.102 0.916; H -1.251 -0.870 -2.076; H -0.151 2.775 -0.510; H 2.640 0.009 -0.831; H -0.818 -2.515 0.775; H 2.468 0.401 0.718; H 0.422 2.015 -1.825; H -3.157 0.770 3.701; H -2.767 -0.242 0.134; O -0.880 -1.554 3.704; H -1.566 -2.253 3.817; H -1.328 -0.702 3.850; O -4.506 0.342 3.483; H -4.565 -0.590 3.128; H -4.850 0.932 2.772; O -2.693 -3.638 3.755; H -2.418 -4.373 3.157; H -2.925 -4.056 4.597; O -0.990 3.963 0.302; H -1.449 3.508 1.046; H -1.698 4.358 -0.228; O -4.684 -2.146 2.516; H -4.351 -2.022 1.598; H -4.005 -2.702 2.962; O -3.630 -1.664 -0.001; H -4.236 -1.707 -0.755; H -2.997 -2.421 -0.109; O 3.254 0.420 -2.340; H 3.810 1.212 -2.282; H 2.444 0.705 -2.830; O 0.796 1.030 -3.369; H 0.510 1.077 -4.293; H 0.332 0.244 -2.956; O -5.003 2.285 1.593; H -4.050 2.458 1.738; H -5.062 1.978 0.676; O 0.104 -3.533 -1.974; H 0.007 -2.538 -1.991; H -0.081 -3.826 -2.879; O -1.787 -3.617 -0.036; H -1.162 -3.793 -0.783; H -1.832 -4.415 0.537; O -1.959 -5.577 1.912; H -2.616 -6.283 1.798; H -1.128 -6.038 2.110"}], "run_times": ["a search by a learned potential (OrbMol-v2, with a cheap continuum), with single points by B3LYP-D4 in C-PCM water in PySCF, 3 runs (3 to 25 atoms): 18 to 179 s each on 8 vCPUs (AMD EPYC).", "relaxation of the likeliest forms by B3LYP-D4 in C-PCM water, in PySCF, 3 runs (16 to 25 atoms): 53 to 591 s each on 8 vCPUs (AMD EPYC, Intel Xeon).", "a search by a learned potential (OrbMol-v2, with a cheap continuum), with single points and forces by B3LYP-D4 in C-PCM water in PySCF (25 atoms): 411 s on 8 vCPUs (AMD EPYC).", "relaxation of the likeliest forms by B3LYP-D4 in C-PCM water, in PySCF (3 atoms): 17 s on 4 vCPUs (AMD EPYC).", "vibrations by B3LYP-D4 in C-PCM water, in PySCF (3 atoms): 5 s on 4 vCPUs (AMD EPYC).", "def2-TZVPD single points in PySCF, in four functionals in SMD water, and in ωB97M-V also in C-PCM and a vacuum, 6 runs (3 to 25 atoms): 11 to 590 s each on 4 vCPUs (AMD EPYC, Intel Xeon).", "vibrations by B3LYP-D4 in C-PCM water, in PySCF, 5 runs (16 to 29 atoms): 187 to 2,085 s each on 16 vCPUs (AMD EPYC, Intel Xeon).", "a search of outer waters by a learned potential (OrbMol-v2, with a cheap continuum), 10 runs (52 to 71 atoms): 778 to 2,601 s each on 32 vCPUs (AMD EPYC, Intel Xeon).", "relaxation with outer waters by B3LYP-D4 in C-PCM water, in PySCF, 7 runs (52 to 61 atoms): 518 to 1,228 s each on 16 vCPUs (AMD EPYC, Intel Xeon).", "def2-TZVPD single points in PySCF, in three functionals in SMD water, 2 runs (55 atoms): 1,072 to 1,727 s each on 16 vCPUs (AMD EPYC).", "def2-TZVPD single points in PySCF, in three functionals in SMD water, 5 runs (52 to 61 atoms): 603 to 1,000 s each on 32 vCPUs (AMD EPYC, Intel Xeon).", "vibrations with outer waters by B3LYP-D4 in C-PCM water, in PySCF, 15 runs (52 to 68 atoms): 1,376 to 3,802 s each on 32 vCPUs (AMD EPYC, Intel Xeon).", "a search by a learned potential (OrbMol-v2, with a cheap continuum), with single points and forces by B3LYP-D4 in C-PCM water in PySCF (35 atoms): 1,236 s on 16 vCPUs (AMD EPYC).", "relaxation of the likeliest forms by B3LYP-D4 in C-PCM water, in PySCF (35 atoms): 1,525 s on 16 vCPUs (Intel Xeon).", "def2-TZVPD single points in PySCF, in four functionals in SMD water, and in ωB97M-V also in C-PCM and a vacuum, 4 runs (29 to 32 atoms): 1,159 to 1,376 s each on 8 vCPUs (AMD EPYC).", "vibrations by B3LYP-D4 in C-PCM water, in PySCF, 2 runs (32 atoms): 1,151 to 1,182 s each on 32 vCPUs (AMD EPYC, Intel Xeon).", "a search for forms with more bound waters by a learned potential (OrbMol-v2, with a cheap continuum), with single points by B3LYP-D4 in C-PCM water in PySCF (35 atoms): 202 s on 8 vCPUs (AMD EPYC).", "relaxation with outer waters by B3LYP-D4 in C-PCM water, in PySCF, 3 runs (68 to 71 atoms): 1,505 to 3,015 s each on 32 vCPUs (AMD EPYC).", "def2-TZVPD single points in PySCF, in three functionals in SMD water, 3 runs (68 to 71 atoms): 997 to 1,755 s each on 60 vCPUs (AMD EPYC, Intel Xeon)."]}